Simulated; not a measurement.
{"formula": "KSb4F13", "space_group": "I-4", "property": "spin–orbit splittings at the band edges", "method": {"name": "r²SCAN with spin–orbit coupling", "program": "dft", "known_error": "In our tests on 11 semiconductors with no atom heavier than tellurium, r²SCAN's split-off energies were typically 5% under the measured ones (in Carrier and Wei, arXiv:cond-mat/0403409), while its gaps are usually too narrow, and its spin splittings have had only one test against measurement (Sakano et al., arXiv:1205.3005)."}, "notes": ["The bands, and so the gap, were made self-consistent with spin–orbit coupling, with no atom moved.", "Coordinates of k are in the reciprocal axes of the conventional cell.", "The remaining notes are on the crystal's structure and ground state.", "The gap of a halide in r²SCAN is typically 25 to 35% too narrow, by our tests."], "values": {"r²SCAN_gap_without_the_coupling_eV": 5.29, "r²SCAN_gap_with_the_coupling_eV": 5.24, "valence_top_at": "Γ", "conduction_bottom_at": "near k = (0, 0, 0.58)", "valence_spin_splitting_meV": 0, "valence_spin_splitting_coefficient_α_eV_Å": "under 0.05", "conduction_spin_splitting_meV": 0}, "structure": {"cell": {"a": 9.551, "c": 6.371}, "sites": [["K", "2a", 0, 0, 0], ["Sb", "8g", 0.0241, 0.2979, 0.497], ["F", "2c", 0, 0.5, 0.25], ["F", "8g", 0.0709, 0.8501, 0.6633], ["F", "8g", 0.0846, 0.3675, 0.9032], ["F", "8g", 0.0959, 0.7701, 0.2713]], "relaxed_in": "r²SCAN", "starting_structure": "a calculated one from the Materials Project"}, "ground_state": {"method": "r²SCAN", "program": "dft", "energy_above_hull_meV_per_atom": 0, "magnetic_order": "none"}, "notes_on_the_results": {"notes": ["Without the coupling, neither edge is a threefold level that lies clear of the other bands, so no split-off energy is given.", "Spins at the valence edge: the band's two branches lie within 1 meV of each other. Near Γ they have no splitting that is linear in k, or one with a coefficient under 0.05 eV Å. The fit gives about 0.007, which is too small to be resolved here.", "Spins at the conduction edge: the band's two branches lie within 1 meV of each other. The edge is a valley away from the k-points at which time reversal makes them meet, so it has no linear coefficient. Of such points the band comes nearest to the edge at the zone-boundary point k = (1, 0, 0), 88 meV higher, near which its branches part by 2αk, with α of 0.10 eV Å across [0 0 1] and next to nothing along it."]}, "run_times": {"this_property": ["r²SCAN+SOC single point with band energies (18 atoms, 32 k-points, with a search for the band edges over many further k-points): 42 s on 16 vCPUs (AMD EPYC)."]}}